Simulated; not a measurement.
{"formula": "Cs3RbTl2H6", "space_group": "P-3m1", "property": "orbital make-up of the electronic states", "method": {"name": "r²SCAN+rVV10, with Löwdin's projections of the states", "program": "our DFT code", "known_error": "In our tests on 61 crystals, our DFT code and VASP agreed within 0.05 eV on a centre and 1 point on a share nine times in ten, but another choice of orbitals often changes a share by 10 to 60% of itself, and typically moves a centre by 0.1 eV, or by 0.3 for an early metal's d and 0.7 for a metal's p."}, "notes": ["Our DFT code projects the states on free atoms' orbitals, made orthogonal by Löwdin's method, and our own script averages over energy, so counts and shares are approximate.", "A shell's centre is the mean energy of the middle 80% of its filled states, over all its element's atoms, and its marks are the means around their 10% and 90% points. Its count includes its share of the bonds, so a formally empty shell has one too.", "The shares of the highest filled and the lowest empty state are means over any states that are degenerate with them. Those within 0.3 eV can differ, since a flatter band nearby can outweigh that state.", "The rest of the states lies in shells that aren't named, such as most elements' outer s, or in no orbital, as between the atoms. At the lowest empty state it is so large that the named shells are a poor description. Most metals' empty p shells aren't projected on, so their neighbours' counts and shares take in part of that weight.", "The empty d shell of Cs isn't projected on, so the other atoms' shares take in part of that weight.", "These states are calculated without spin–orbit coupling, which would split Cs 5p, Rb 4p and Tl 6p.", "The remaining notes are on the crystal's structure and ground state.", "The gap in r²SCAN+rVV10 is typically 20 to 30% too narrow, by our tests."], "values": {"filled_shells": {"Cs 5p": {"electrons_per_atom": 5.9, "centre_eV": -9.11, "lower_mark_eV": -9.3, "upper_mark_eV": -8.8}, "Rb 4p": {"electrons_per_atom": 6.0, "centre_eV": -11.6, "lower_mark_eV": -11.6, "upper_mark_eV": -11.4}, "Tl 6s": {"electrons_per_atom": 1.6, "centre_eV": -4.91, "lower_mark_eV": -6.6, "upper_mark_eV": -0.6}, "Tl 6p": {"electrons_per_atom": 1.9, "centre_eV": -1.62, "lower_mark_eV": -4.8, "upper_mark_eV": -0.6}, "H 1s": {"electrons_per_atom": 1.3, "centre_eV": -2.64, "lower_mark_eV": -7.2, "upper_mark_eV": -1.1}}, "shares_within_0.3_eV_of_the_valence_band_top_percent": {"Tl 6p": 33, "Tl 6s": 33, "H 1s": 26, "the rest": 8}, "shares_within_0.3_eV_of_the_conduction_band_bottom_percent": {"Tl 6p": 51, "H 1s": 11, "Tl 6s": 1, "the rest": 38}, "shares_of_the_highest_filled_state_percent": {"Tl 6s": 37, "Tl 6p": 31, "H 1s": 26, "the rest": 6}, "shares_of_the_lowest_empty_state_percent": {"Tl 6p": 51, "H 1s": 9, "the rest": 40}}, "structure": {"cell": {"a": 6.546, "c": 8.206}, "sites": [["Cs", "1a", 0, 0, 0], ["Cs", "2d", "1/3", "2/3", 0.3324], ["Rb", "1b", 0, 0, 0.5], ["Tl", "2d", "1/3", "2/3", 0.8486], ["H", "6i", 0.1915, 0.8085, 0.7011]], "relaxed_in": "r²SCAN+rVV10", "starting_structure": "a calculated one from the Alexandria database"}, "ground_state": {"method": "r²SCAN+rVV10", "program": "our DFT code", "energy_above_hull_meV_per_atom": 0, "magnetic_order": "none"}, "notes_on_the_results": {"notes": ["Energies are from the valence-band top, and states are counted down to −12 eV, or −17 for Cs 5p, Rb 4p, Tl 6s and Tl 6p. A shell may have gaps between its marks, so its centre is a mean and needn't be a level. Weight in a distant band can pull a mark far out, and the centre too.", "The highest energy at which Cs 5p holds most of the states is −8.91 eV, and the next band begins 2.10 eV above that. The highest energy at which Rb 4p holds most of the states is −11.56 eV, and the next band begins 0.70 eV above that."]}, "run_times": {"this_property": ["Our DFT code, r²SCAN+rVV10 single point with density of states (12 atoms, 75 k-points, 700-point k-mesh for the density of states): 11 s on 16 vCPUs (AMD EPYC)."]}}